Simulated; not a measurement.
{"formula": "Sc3NiSi3", "space_group": "Pnma", "property": "electric field gradients and quadrupole couplings", "method": {"name": "r²SCAN", "program": "our DFT code", "known_error": "In our tests on 74 crystals, none a known magnet or with a U, 83 quadrupole couplings lay typically 10% from the measured ones, but small ones can be far off, and in four salts with nearly degenerate d orbitals Fe's Mössbauer splittings were mostly 1.6 to 3 times too large."}, "notes": ["The gradients are for atoms at rest. Vzz is the tensor's principal value of largest size. A coupling is the size of eQVzz/h, for the isotope's tabulated quadrupole moment Q (Stone, IAEA, INDC(NDS)-0833, 2021). A site's number counts its element's sites in the structure's order.", "The gradient at Ni is less sure than the known error says. In our repeats of gradients over 0.3 × 10²¹ V/m² that passed our other checks, our DFT code's and VASP's sizes differed by over a quarter at 17 of 48 sites of Ni and 12 of 44 of Ir, against 4% of all others.", "The gradients are those of the magnetic state, whose order, uneven filling of the orbitals or slight distortion can give a site a gradient or an asymmetry that the structure's symmetry forbids. Where it makes a site's atoms differ, the largest is given. An NQR line leaves out the hyperfine field of that order, which would split it."], "caution": "Some of these results are doubtful; see the notes after them.", "structure": {"cell": {"a": 11.638, "b": 3.984, "c": 9.977}, "sites": [["Sc", "4c", 0.0268, 0.25, 0.1192], ["Sc", "4c", 0.0977, 0.25, 0.42], ["Sc", "4c", 0.3021, 0.25, 0.1608], ["Ni", "4c", 0.1794, 0.25, 0.8859], ["Si", "4c", 0.0429, 0.25, 0.6973], ["Si", "4c", 0.3228, 0.25, 0.5061], ["Si", "4c", 0.3393, 0.25, 0.7492]], "relaxed_in": "r²SCAN", "starting_structure": "a guess, made by putting other elements into another crystal's structure, and relaxing or resizing it with learned potentials"}, "values": {"sites": {"Sc1": {"Vzz_1e21_V_per_m2": -1.3, "asymmetry": 0.76, "Vzz_axis": "at 27° to its shortest bond (to Si)", "isotope": "45Sc", "quadrupole_coupling_size_MHz": 6.92, "highest_NQR_line_MHz": 1.39}, "Sc2": {"Vzz_1e21_V_per_m2": -1.68, "asymmetry": 0.77, "Vzz_axis": "at 58° to its shortest bond (to Si)", "isotope": "45Sc", "quadrupole_coupling_size_MHz": 8.91, "highest_NQR_line_MHz": 1.79}, "Sc3": {"Vzz_1e21_V_per_m2": 1.94, "asymmetry": 0.32, "Vzz_axis": "along c", "isotope": "45Sc", "quadrupole_coupling_size_MHz": 10.3, "highest_NQR_line_MHz": 2.19}, "Ni": {"Vzz_1e21_V_per_m2": -2.05, "asymmetry": 0.61, "isotope": "61Ni", "quadrupole_coupling_size_MHz": 8.04, "highest_NQR_line_MHz": 4.26}, "Si1": {"Vzz_1e21_V_per_m2": 2.72, "asymmetry": 0.67}, "Si2": {"Vzz_1e21_V_per_m2": 3.13, "asymmetry": 0.28}, "Si3": {"Vzz_1e21_V_per_m2": -3.04, "asymmetry": 0.87}}}, "ground_state": {"method": "r²SCAN", "program": "our DFT code", "energy_above_hull_meV_per_atom": 19, "magnetic_order": "ferromagnetic", "kind_of_order_is_decided_in_this_method": false}, "notes_on_the_results": {"notes": ["At Ni, Si1, Si2 and Si3, a coarser mesh of k-points may change the gradient by up to a quarter, or by 0.04 × 10²¹ V/m² where it is small.", "Where the asymmetry is near 1, Vzz's sign and axis say little.", "The remaining notes are on the crystal's structure and ground state.", "The crystal lies 19 meV per atom above another structure of this formula, one from the Materials Project in space group C2/m.", "The magnetic order is undecided, since the lowest states are too close to rank with confidence. DFT often gives a metal weak moments that the real one lacks, so this one's may not be real."]}, "run_times": {"this_property": ["Our DFT code, r²SCAN single point with electric field gradients, 2 runs (28 atoms, spin-polarised): 2.5 min (216 k-points) and 2.9 min (126 k-points) on 16 vCPUs (Intel Xeon)."]}}